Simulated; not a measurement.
{"film": "amorphous In–Ga–Zn oxide (In:Ga:Zn = 1:1:2)", "defect": "one H in an oxygen vacancy", "method": "Plane-wave PAW DFT in VASP 6.6.1, with the potentials In_d, Ga_d_GW, Zn, O and H, at 450 eV, in a periodic amorphous cell of about 72 metal atoms, made self-consistent at the one k-point (¼, ¼, ¼). Each run begins with a rough one in PBEsol, which in a charged cell gives a BRMIX warning, as it starts from neutral atoms. Every run is a single point at a structure that r²SCAN relaxed in our DFT code, in a cell that a learned potential had quenched. A defect's structure is a minimum from a search about one site. It needn't be the lowest there, nor its charge the stable one. The cell has one defect for about 100 O, and a uniform background cancels any charge. Its O are matched to the perfect film's by the least movement, which also names any vacant site, and a distance from the defect is from the nearest of that site and its H. r²SCAN and LAK are meta-GGAs, and HSE06 is a screened hybrid. A quadrupole coupling, as NMR sees it, is C_Q = eQV_zz/h, where V_zz is the largest principal value in size of the electric field gradient at the nucleus, with the atoms at rest and no spin. η is that tensor's asymmetry, from 0 to 1, and near 1 the sign of C_Q means little. Q is 2.85783 for ²H, −25.58 for ¹⁷O, 772 for ¹¹⁵In, 107 for ⁷¹Ga and 122 for ⁶⁷Zn, in mb (Pyykkö, Mol. Phys. 116, 1328, 2018), the last good to 8%. The cores are frozen, so their polarisation is left out. The atoms described are any H, any hydroxyl's O, the nearest metal to any H on metal and, where electrons are trapped, the nearby metal or pair of metals whose spheres gain most s electrons in r²SCAN. Beside an H, those must also match the metals that hold the electrons in our DFT code. If that leaves no O or no metal, the most changed one is added, which is that within 4 Å whose 1s level the defect moves most, up or down. In, Ga and Zn count as bonded to O within 2.65, 2.35 and 2.5 Å, and to H within 2.45, 2.2 and 2.25, and H to O within 1.3.", "film's_making": "The film is modelled by 8 cubic, periodic and stoichiometric cells of 162 atoms, with no surface and no hydrogen of their own. A learned potential cooled each from a melt, at 30 K/ps from 1,900 to 700 K, at no pressure. Most compositions were cooled more slowly, but those like this one then tend to crystallise. r²SCAN relaxed the cells to zero pressure, though a cube keeps a shear stress of about 1 GPa, and aged them: it put a vacancy (neutral, and +2) or a proton at each O, or a hydride beside each metal atom, relaxed, undid that and relaxed again, and kept any form that was over 0.04 eV lower with no O–O or metal–metal bond. A wider search can still find lower ones. A sputtered or ALD film isn't made so, and its structure may differ.", "known_errors": "Against PySCF's r²SCAN with all electrons in 11 small molecules, the gradients at In, Ga and Zn were on average 10 to 12% too small with the usual potentials, and 2 to 4% with semicore ones, which free the next s and p shells. With either they were about 4% too small at O, and 3% too large at H. In four cells of amorphous InGaZnO₄, semicore potentials raised In's by 10%, Ga's by 9% and Zn's by 4%. No value here is corrected for that. In five defects' cells with the usual potentials, a cutoff of 600 eV or four k-points moved an element's in r²SCAN by under 1% on average. No larger cell was tried, and no second code has repeated a film.", "lab_check": "Against seven measured couplings of Zn, Ga and O in crystalline oxides and hydroxides, r²SCAN's median miss was 20%, which misses our bar of 15%, LAK's 20% and HSE06's 18%. r²SCAN's were 20 to 26% too small at three Ga, 43% at the one Zn, and up to 17% too large at three O. With semicore potentials, which we tried afterwards, its median miss was 18%. We found none at In or H, or in a film.", "series": "Quadrupole couplings: single H atoms in oxygen vacancies in amorphous In–Ga–Zn oxide (In:Ga:Zn = 1:1:2)", "cell": {"name": "cell 8, site 79", "atoms_with_no_defect": "In18 Ga18 Zn36 O90", "side_Å": 12.73, "film's_density_g/cm³": 5.67}, "charge": "−1", "hydrogen_is": "H on metal", "metals_about_the_vacant_site_in_the_perfect_film": "Ga2Zn", "atoms_within_4_Å_of_the_defect_or_described_below,_by_their_numbers_in_this_cell,_xyz_in_Å": "the vacant site: 1.37 -0.29 1.75; H 161: 0.00 0.00 0.00; Ga 31: 2.49 0.88 1.93; Ga 20: 0.49 -1.49 -0.55; Zn 68: 0.58 -0.28 3.21; In 7: -2.05 -0.01 0.65; O 84: -1.36 -1.93 0.04; O 131: 2.12 -0.55 -1.22; O 95: -1.51 2.00 0.91; O 91: 2.03 2.08 0.57; Zn 64: 2.05 1.40 -1.26; O 152: 1.41 -2.78 0.47; Zn 54: -1.27 1.39 -2.14; O 159: 4.12 0.29 1.10; O 158: 0.45 2.12 -2.04; O 139: -0.52 -1.90 3.41; Zn 63: 3.61 -1.19 -0.17; O 88: -1.15 0.75 3.24; O 141: -2.90 0.51 -1.24; Zn 57: 2.75 -3.17 1.98; O 110: 0.22 -2.23 -2.33; O 93: 3.38 1.99 3.20; O 146: 1.92 -3.17 3.75; Ga 30: 2.50 1.68 4.76; O 134: 4.27 -2.63 0.92; O 118: 1.26 0.39 5.51; Zn 70: 5.11 -1.14 2.24; O 114: -1.60 -0.05 -3.53; In 5: 0.94 3.77 0.68", "about_this_form": ["Its H is bonded as at charge +1, and metals nearby trap the two further electrons. Except in Ga-rich films with no In, such forms nearly always lie over their site's form at +1 in HSE06, even with the Fermi level at the conduction edge.", "The film doesn't go back once this defect is undone, so its changes include a lasting rearrangement."], "nuclei": [{"nucleus": "²H of atom 161", "is": "an H on metal", "neighbours_(and_how_many_O_each_metal_has)": "Ga at 1.66 Å (4 O), In at 2.15 Å (4 O); nearest O at 2.37 and 2.50 Å", "C_Q_MHz": {"r²SCAN": 0.048, "LAK": 0.05, "HSE06": 0.049}, "η": {"r²SCAN": 0.47, "LAK": 0.47, "HSE06": 0.44}}, {"nucleus": "¹⁷O of atom 84", "is": "the most changed O within 4 Å", "neighbours_(and_how_many_O_each_metal_has)": "Ga at 1.81 Å (4 O), Ga at 1.99 Å (4 O), In at 2.13 Å (4 O)", "from_the_defect_Å": 2.36, "in_the_perfect_film": "Ga at 1.88 Å (4 O), Ga at 1.91 Å (4 O), In at 2.16 Å (4 O)", "moved_from_there_Å": 0.56, "in_the_perfect_film_in_r²SCAN": {"C_Q_MHz": 6.5, "η": 0.55}, "C_Q_MHz": {"r²SCAN": 4.72, "LAK": 4.34, "HSE06": 4.96}, "η": {"r²SCAN": 0.38, "LAK": 0.39, "HSE06": 0.4}}, {"nucleus": "⁷¹Ga of atom 20", "is": "the nearest metal to an H on metal", "neighbours": "O at 1.89, 1.94, 1.99 and 2.00 Å; H at 1.66 Å; nearest metal Zn at 3.14 Å", "from_the_defect_Å": 1.66, "in_the_perfect_film": "O at 1.82, 1.88, 1.88 and 1.90 Å; nearest metal Zn at 2.92 Å", "moved_from_there_Å": 0.93, "in_the_perfect_film_in_r²SCAN": {"C_Q_MHz": 10.5, "η": 0.68}, "C_Q_MHz": {"r²SCAN": -10.0, "LAK": -10.3, "HSE06": -10.3}, "η": {"r²SCAN": 0.8, "LAK": 0.76, "HSE06": 0.78}}, {"nucleus": "⁷¹Ga of atom 31", "is": "a metal with a share of the trapped electrons", "neighbours": "O at 1.88, 1.91 and 1.92 Å; nearest metal Zn at 2.58 Å", "from_the_defect_Å": 1.63, "in_the_perfect_film": "O at 1.81, 1.85, 1.86 and 1.86 Å; nearest metal Zn at 3.05 Å", "moved_from_there_Å": 0.43, "s_electrons_gained_in_r²SCAN": 0.1, "in_the_perfect_film_in_r²SCAN": {"C_Q_MHz": 9.6, "η": 0.59}, "C_Q_MHz": {"r²SCAN": -19.8, "LAK": -21.1, "HSE06": -20.9}, "η": {"r²SCAN": 0.53, "LAK": 0.5, "HSE06": 0.51}}, {"nucleus": "⁶⁷Zn of atom 68", "is": "a metal with a share of the trapped electrons", "neighbours": "O at 1.97, 2.01 and 2.49 Å; nearest metal Ga at 2.58 Å", "from_the_defect_Å": 1.67, "in_the_perfect_film": "O at 1.90, 1.91, 1.99 and 2.03 Å; nearest metal Ga at 3.22 Å", "moved_from_there_Å": 0.39, "s_electrons_gained_in_r²SCAN": 0.07, "in_the_perfect_film_in_r²SCAN": {"C_Q_MHz": -17.5, "η": 0.55}, "C_Q_MHz": {"r²SCAN": 28.8, "LAK": 29.7, "HSE06": 29.8}, "η": {"r²SCAN": 0.91, "LAK": 0.92, "HSE06": 0.96}}], "other_atoms_within_4_Å": {"columns": "the atom (and its neighbours), its distance from the defect in Å, C_Q in MHz in the perfect film in r²SCAN, the same here in r²SCAN, LAK and HSE06, and η here in r²SCAN", "rows": ["In 7 (4 O and 1 H, was 4 O) 2.15 -251 -211 -208 -223 0.96", "O 131 (GaZn3) 2.50 -3.43 -2.03 -1.99 -2.07 0.34", "O 95 (InGaZn) 2.67 -3.67 4.17 3.83 4.39 0.61", "O 91 (InGaZn) 2.73 5.34 5.56 5.17 5.82 0.61", "Zn 64 (4 O) 2.78 -10.6 10.8 10.8 11.0 0.59", "O 152 (GaZn2) 2.80 4.42 5.09 4.75 5.30 0.82", "Zn 54 (4 O) 2.85 -24.5 -24.7 -25.0 -26.1 0.56", "O 159 (GaZn3) 2.88 2.67 -2.94 -2.87 -2.93 0.54", "O 158 (InZn2) 2.97 4.97 4.74 4.36 4.98 0.50", "O 139 (GaZn2) 2.99 4.42 4.82 4.35 5.07 0.31", "Zn 63 (4 O) 3.07 14.0 -21.0 -21.2 -21.8 0.30", "O 88 (Ga2Zn) 3.11 3.90 4.12 3.86 4.28 0.46", "O 141 (In3Zn) 3.19 1.98 1.90 1.73 2.05 0.73", "Zn 57 (5 O) 3.20 28.3 -30.0 -30.4 -30.8 0.98", "O 110 (Ga2Zn, was GaZn2) 3.23 4.78 5.67 5.43 5.78 0.48", "O 93 (Ga2Zn) 3.37 5.84 5.21 4.83 5.40 0.54", "O 146 (Ga2Zn) 3.54 4.82 5.18 4.80 5.38 0.58", "Ga 30 (4 O) 3.77 20.0 29.4 29.5 30.3 0.21", "O 134 (Zn4) 3.81 -2.64 -2.27 -2.15 -2.32 0.23", "O 118 (Ga2Zn2, was Ga2Zn) 3.83 5.28 -2.79 -2.56 -2.89 0.65", "Zn 70 (5 O) 3.86 27.1 20.7 21.2 20.9 0.66", "O 114 (In2GaZn) 3.88 2.48 3.04 2.90 3.16 0.55", "In 5 (4 O, was 5 O) 3.94 -309 -315 -313 -335 0.22"]}, "run_times": ["r²SCAN ground state, with core levels and field gradients, in VASP, 2 runs (162 atoms): 686 to 724 s each on 16 vCPUs (AMD EPYC, Intel Xeon).", "LAK ground state, with core levels and field gradients, in VASP (162 atoms): 788 s on 16 vCPUs (Intel Xeon).", "HSE06 ground state, with core levels and field gradients, in VASP (162 atoms): 2,964 s on 16 vCPUs (AMD EPYC)."]}